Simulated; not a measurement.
{"formula": "Rb2CaNpO6", "space_group": "Fm-3m", "property": "Mössbauer parameters", "of": {"nucleus": "237Np"}, "method": {"name": "r²SCAN", "program": "dft", "known_error": "In our tests its isomer shifts missed 6 measured ones by 6 mm/s on average, of a range of 92."}, "notes": ["The parameters are for atoms at rest. They are calculated with harder PAW data than usual. Velocities are for the γ ray of 59.54 keV.", "The isomer shift is against NpAl₂, from the density at the nucleus by a straight line that is fitted to the measured shifts of 6 sites. So few sites, of which only one is in a metal, make the known error itself unsure. The one of Np(VI) was missed by 16 mm/s when it was left out of the fit.", "The remaining notes are on the crystal's structure and ground state.", "Without a U, r²SCAN can turn an insulating oxide or halide with moments into a metal.", "r²SCAN can give a metal moments that are too large, or that the real one lacks, and can choose the wrong order."], "caution": "The crystal's structure or ground state is in some doubt; see the notes after the results.", "structure": {"cell": {"a": 8.666}, "sites": [["Rb", "8c", 0.25, 0.25, 0.25], ["Ca", "4a", 0, 0, 0], ["Np", "4b", 0.5, 0.5, 0.5], ["O", "24e", 0.2703, 0, 0]], "relaxed_in": "r²SCAN", "starting_structure": "a calculated one from the Alexandria database"}, "values": {"sites": {"Np": {"isomer_shift_mm_per_s": -90, "quadrupole_coupling_mm_per_s": 0}}}, "ground_state": {"method": "r²SCAN", "program": "dft", "energy_above_hull_meV_per_atom": 90, "magnetic_order": "ferromagnetic", "kind_of_order_is_decided_in_this_method": false}, "notes_on_the_results": {"notes": ["No hyperfine field is given, since at Np it usually comes mostly from the 5f electrons' orbital moment, which needs spin–orbit coupling.", "The remaining notes are on the crystal's structure and ground state.", "The magnetic order is undecided, since a rougher run with opposed spins, which are slight within the atomic spheres, ended near or below parallel spins and wasn't followed up.", "Spin–orbit coupling takes the ground state's largest spin moment from 0.16 to 0.10 μB."]}, "run_times": {"this_property": ["r²SCAN single point with electric field gradients, 2 runs (10 atoms, spin-polarised, 800 eV cutoff): 39 s (11×11×11 k-mesh) and 73 s (14×14×14 k-mesh) on 16 vCPUs (Intel Xeon)."]}}